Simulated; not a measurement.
{"series": "Core levels of the products of the adsorption of SiMe3Cl on hydroxylated amorphous oxides", "what_changes": "the oxide", "about": "These values are gathered from the members' own records, and the series may have further members that aren't given here. A pair of members is compared in the methods that have both. The methods disagree on it if two put it in opposite orders, each by more than any stated margin, and it's otherwise too close to tell if one is within that margin. Signs are counted likewise. A percentage is null where the mean size is within the margin. Agreement between methods doesn't show that they're right.", "quantities": [{"quantity": "Si 2p3/2 binding energy from the clean face's vacuum level, in eV", "methods_and_checks": ["Plane-wave PAW DFT in VASP 6.6.1, as the difference of total energies with and without a core hole, corrected on a surface for the hole's periodic images. Each functional takes the same structure, which r²SCAN+rVV10 in our DFT code relaxed, mostly from a learned potential's proposal. Each element's binding energies are tied to one measured line, so the functionals' agreement on their size shows little, and it's their changes between members that test them. The runs have a frozen core, and on our test molecules r²SCAN's 2p shifts of Al, Si, P and S were on average 6 to 7% larger than all-electron PySCF's, by up to 0.6 eV, and some metals' were off by as large a share or more. A small shift whose initial- and final-state parts nearly cancel can be off by a larger one. A member with unlike atoms of an element gives the sort that its note names. Unless the quantity names an element, that atom can be of another element from one member to the next, as the one that binds comes first. Outside metals each face has its own zero, its vacuum level, so a change of binding energy between faces includes that of their potentials, and spectra wouldn't show it as it stands. Members can differ in their site and coverage, and their own records have the known errors."], "members": [{"member": "amorphous Al₂O₃ with 7.2 OH per nm²", "note": "2p3/2 of Si in C3H9Si, bonded to 3 C, and to O of the surface; its sort is unchecked against measurements", "r²SCAN": 105.68, "HSE06": 105.7, "PBEsol": 105.62}, {"member": "amorphous InGaZnO₄ with 6.9 OH per nm²", "note": "2p3/2 of Si in C3H9Si, bonded to 3 C, and to O of the surface; its sort is unchecked against measurements", "r²SCAN": 106.14, "HSE06": 106.21, "PBEsol": 106.06}, {"member": "amorphous Ta₂O₅ with 4.7 OH per nm²", "note": "2p3/2 of Si in C3H9Si, bonded to 3 C, and to O of the surface; its sort is unchecked against measurements", "r²SCAN": 104.99, "HSE06": 105.03, "PBEsol": 104.93}], "agreement": {"margin": 0.1, "all methods": {"on_each_member's_sign": {"agree": 3, "disagree": 0}, "on_each_pair's_order": {"agree": 3, "disagree": 0}}, "HSE06 against r²SCAN": {"on_each_member's_sign": {"agree": 3, "disagree": 0}, "on_each_pair's_order": {"agree": 3, "disagree": 0}, "mean_difference": 0.0433, "mean_absolute_difference_as_percent_of_the_mean_size": 0.0, "mean_absolute_difference_in_changes_between_members_as_percent_of_their_mean_size": 4.3}, "PBEsol against r²SCAN": {"on_each_member's_sign": {"agree": 3, "disagree": 0}, "on_each_pair's_order": {"agree": 3, "disagree": 0}, "mean_difference": -0.0667, "mean_absolute_difference_as_percent_of_the_mean_size": 0.1, "mean_absolute_difference_in_changes_between_members_as_percent_of_their_mean_size": 1.7}}}, {"quantity": "shift from free SiMe3Cl's Si bonded to 3 C and Cl, in eV", "methods_and_checks": ["Plane-wave PAW DFT in VASP 6.6.1, as the difference of total energies with and without a core hole, corrected on a surface for the hole's periodic images. Each functional takes the same structure, which r²SCAN+rVV10 in our DFT code relaxed, mostly from a learned potential's proposal. Each element's binding energies are tied to one measured line, so the functionals' agreement on their size shows little, and it's their changes between members that test them. The runs have a frozen core, and on our test molecules r²SCAN's 2p shifts of Al, Si, P and S were on average 6 to 7% larger than all-electron PySCF's, by up to 0.6 eV, and some metals' were off by as large a share or more. A small shift whose initial- and final-state parts nearly cancel can be off by a larger one. A member with unlike atoms of an element gives the sort that its note names. Unless the quantity names an element, that atom can be of another element from one member to the next, as the one that binds comes first. Outside metals each face has its own zero, its vacuum level, so a change of binding energy between faces includes that of their potentials, and spectra wouldn't show it as it stands. Members can differ in their site and coverage, and their own records have the known errors."], "members": [{"member": "amorphous Al₂O₃ with 7.2 OH per nm²", "note": "2p3/2 of Si in C3H9Si, bonded to 3 C, and to O of the surface; counted from free SiMe3Cl's Si bonded to 3 C and Cl; its sort is unchecked against measurements", "r²SCAN": -1.24, "HSE06": -1.25, "PBEsol": -1.27}, {"member": "amorphous InGaZnO₄ with 6.9 OH per nm²", "note": "2p3/2 of Si in C3H9Si, bonded to 3 C, and to O of the surface; counted from free SiMe3Cl's Si bonded to 3 C and Cl; its sort is unchecked against measurements", "r²SCAN": -0.78, "HSE06": -0.74, "PBEsol": -0.84}, {"member": "amorphous Ta₂O₅ with 4.7 OH per nm²", "note": "2p3/2 of Si in C3H9Si, bonded to 3 C, and to O of the surface; counted from free SiMe3Cl's Si bonded to 3 C and Cl; its sort is unchecked against measurements", "r²SCAN": -1.93, "HSE06": -1.92, "PBEsol": -1.97}], "agreement": {"margin": 0.1, "all methods": {"on_each_member's_sign": {"agree": 3, "disagree": 0}, "on_each_pair's_order": {"agree": 3, "disagree": 0}}, "HSE06 against r²SCAN": {"on_each_member's_sign": {"agree": 3, "disagree": 0}, "on_each_pair's_order": {"agree": 3, "disagree": 0}, "mean_difference": 0.0133, "mean_absolute_difference_as_percent_of_the_mean_size": 1.5, "mean_absolute_difference_in_changes_between_members_as_percent_of_their_mean_size": 4.3}, "PBEsol against r²SCAN": {"on_each_member's_sign": {"agree": 3, "disagree": 0}, "on_each_pair's_order": {"agree": 3, "disagree": 0}, "mean_difference": -0.0433, "mean_absolute_difference_as_percent_of_the_mean_size": 3.3, "mean_absolute_difference_in_changes_between_members_as_percent_of_their_mean_size": 2.6}}}, {"quantity": "Cl 2p3/2 binding energy from the clean face's vacuum level, in eV", "methods_and_checks": ["Plane-wave PAW DFT in VASP 6.6.1, as the difference of total energies with and without a core hole, corrected on a surface for the hole's periodic images. Each functional takes the same structure, which r²SCAN+rVV10 in our DFT code relaxed, mostly from a learned potential's proposal. Each element's binding energies are tied to one measured line, so the functionals' agreement on their size shows little, and it's their changes between members that test them. The runs have a frozen core, and on our test molecules r²SCAN's 2p shifts of Al, Si, P and S were on average 6 to 7% larger than all-electron PySCF's, by up to 0.6 eV, and some metals' were off by as large a share or more. A small shift whose initial- and final-state parts nearly cancel can be off by a larger one. A member with unlike atoms of an element gives the sort that its note names. Unless the quantity names an element, that atom can be of another element from one member to the next, as the one that binds comes first. Outside metals each face has its own zero, its vacuum level, so a change of binding energy between faces includes that of their potentials, and spectra wouldn't show it as it stands. Members can differ in their site and coverage, and their own records have the known errors."], "members": [{"member": "amorphous Al₂O₃ with 7.2 OH per nm²", "note": "2p3/2 of Cl (which has no bond to the surface); its sort is unchecked against measurements", "r²SCAN": 203.17, "HSE06": 203.11, "PBEsol": 203.23}, {"member": "amorphous InGaZnO₄ with 6.9 OH per nm²", "note": "2p3/2 of Cl, bonded to In of the surface; its sort is unchecked against measurements", "r²SCAN": 203.58, "HSE06": 203.61, "PBEsol": 203.54}, {"member": "amorphous Ta₂O₅ with 4.7 OH per nm²", "note": "2p3/2 of Cl (which has no bond to the surface); its sort is unchecked against measurements", "r²SCAN": 202.03, "HSE06": 201.99, "PBEsol": 202.15}], "agreement": {"margin": 0.1, "all methods": {"on_each_member's_sign": {"agree": 3, "disagree": 0}, "on_each_pair's_order": {"agree": 3, "disagree": 0}}, "HSE06 against r²SCAN": {"on_each_member's_sign": {"agree": 3, "disagree": 0}, "on_each_pair's_order": {"agree": 3, "disagree": 0}, "mean_difference": -0.0233, "mean_absolute_difference_as_percent_of_the_mean_size": 0.0, "mean_absolute_difference_in_changes_between_members_as_percent_of_their_mean_size": 5.8}, "PBEsol against r²SCAN": {"on_each_member's_sign": {"agree": 3, "disagree": 0}, "on_each_pair's_order": {"agree": 3, "disagree": 0}, "mean_difference": 0.0467, "mean_absolute_difference_as_percent_of_the_mean_size": 0.0, "mean_absolute_difference_in_changes_between_members_as_percent_of_their_mean_size": 10.3}}}, {"quantity": "shift from free SiMe3Cl's Cl bonded to Si, in eV", "methods_and_checks": ["Plane-wave PAW DFT in VASP 6.6.1, as the difference of total energies with and without a core hole, corrected on a surface for the hole's periodic images. Each functional takes the same structure, which r²SCAN+rVV10 in our DFT code relaxed, mostly from a learned potential's proposal. Each element's binding energies are tied to one measured line, so the functionals' agreement on their size shows little, and it's their changes between members that test them. The runs have a frozen core, and on our test molecules r²SCAN's 2p shifts of Al, Si, P and S were on average 6 to 7% larger than all-electron PySCF's, by up to 0.6 eV, and some metals' were off by as large a share or more. A small shift whose initial- and final-state parts nearly cancel can be off by a larger one. A member with unlike atoms of an element gives the sort that its note names. Unless the quantity names an element, that atom can be of another element from one member to the next, as the one that binds comes first. Outside metals each face has its own zero, its vacuum level, so a change of binding energy between faces includes that of their potentials, and spectra wouldn't show it as it stands. Members can differ in their site and coverage, and their own records have the known errors."], "members": [{"member": "amorphous Al₂O₃ with 7.2 OH per nm²", "note": "2p3/2 of Cl (which has no bond to the surface); counted from free SiMe3Cl's Cl bonded to Si; its sort is unchecked against measurements", "r²SCAN": -2.15, "HSE06": -2.19, "PBEsol": -2.1}, {"member": "amorphous InGaZnO₄ with 6.9 OH per nm²", "note": "2p3/2 of Cl, bonded to In of the surface; counted from free SiMe3Cl's Cl bonded to Si; its sort is unchecked against measurements", "r²SCAN": -1.74, "HSE06": -1.69, "PBEsol": -1.78}, {"member": "amorphous Ta₂O₅ with 4.7 OH per nm²", "note": "2p3/2 of Cl (which has no bond to the surface); counted from free SiMe3Cl's Cl bonded to Si; its sort is unchecked against measurements", "r²SCAN": -3.29, "HSE06": -3.31, "PBEsol": -3.17}], "agreement": {"margin": 0.1, "all methods": {"on_each_member's_sign": {"agree": 3, "disagree": 0}, "on_each_pair's_order": {"agree": 3, "disagree": 0}}, "HSE06 against r²SCAN": {"on_each_member's_sign": {"agree": 3, "disagree": 0}, "on_each_pair's_order": {"agree": 3, "disagree": 0}, "mean_difference": -0.00333, "mean_absolute_difference_as_percent_of_the_mean_size": 1.5, "mean_absolute_difference_in_changes_between_members_as_percent_of_their_mean_size": 5.8}, "PBEsol against r²SCAN": {"on_each_member's_sign": {"agree": 3, "disagree": 0}, "on_each_pair's_order": {"agree": 3, "disagree": 0}, "mean_difference": 0.0433, "mean_absolute_difference_as_percent_of_the_mean_size": 2.9, "mean_absolute_difference_in_changes_between_members_as_percent_of_their_mean_size": 10.3}}}, {"quantity": "C 1s binding energy from the clean face's vacuum level, in eV", "methods_and_checks": ["Plane-wave PAW DFT in VASP 6.6.1, as the difference of total energies with and without a core hole, corrected on a surface for the hole's periodic images. Each functional takes the same structure, which r²SCAN+rVV10 in our DFT code relaxed, mostly from a learned potential's proposal. Each element's binding energies are tied to one measured line, so the functionals' agreement on their size shows little, and it's their changes between members that test them. The runs have a frozen core, and on our test molecules r²SCAN's 2p shifts of Al, Si, P and S were on average 6 to 7% larger than all-electron PySCF's, by up to 0.6 eV, and some metals' were off by as large a share or more. A small shift whose initial- and final-state parts nearly cancel can be off by a larger one. A member with unlike atoms of an element gives the sort that its note names. Unless the quantity names an element, that atom can be of another element from one member to the next, as the one that binds comes first. Outside metals each face has its own zero, its vacuum level, so a change of binding energy between faces includes that of their potentials, and spectra wouldn't show it as it stands. Members can differ in their site and coverage, and their own records have the known errors."], "members": [{"member": "amorphous Al₂O₃ with 7.2 OH per nm²", "note": "1s of C in C3H9Si, bonded to 3 H and Si; its sort is unchecked against measurements", "r²SCAN": 289.16, "HSE06": 289.19, "PBEsol": 289.17}, {"member": "amorphous InGaZnO₄ with 6.9 OH per nm²", "note": "1s of C in C3H9Si, bonded to 3 H and Si; its sort is unchecked against measurements", "r²SCAN": 289.39, "HSE06": 289.47, "PBEsol": 289.4}, {"member": "amorphous Ta₂O₅ with 4.7 OH per nm²", "note": "1s of C in C3H9Si, bonded to 3 H and Si; its sort is unchecked against measurements", "r²SCAN": 288.2, "HSE06": 288.24, "PBEsol": 288.23}], "agreement": {"margin": 0.1, "all methods": {"on_each_member's_sign": {"agree": 3, "disagree": 0}, "on_each_pair's_order": {"agree": 3, "disagree": 0}}, "HSE06 against r²SCAN": {"on_each_member's_sign": {"agree": 3, "disagree": 0}, "on_each_pair's_order": {"agree": 3, "disagree": 0}, "mean_difference": 0.05, "mean_absolute_difference_as_percent_of_the_mean_size": 0.0, "mean_absolute_difference_in_changes_between_members_as_percent_of_their_mean_size": 4.2}, "PBEsol against r²SCAN": {"on_each_member's_sign": {"agree": 3, "disagree": 0}, "on_each_pair's_order": {"agree": 3, "disagree": 0}, "mean_difference": 0.0167, "mean_absolute_difference_as_percent_of_the_mean_size": 0.0, "mean_absolute_difference_in_changes_between_members_as_percent_of_their_mean_size": 1.7}}}, {"quantity": "shift from free SiMe3Cl's C bonded to 3 H and Si, in eV", "methods_and_checks": ["Plane-wave PAW DFT in VASP 6.6.1, as the difference of total energies with and without a core hole, corrected on a surface for the hole's periodic images. Each functional takes the same structure, which r²SCAN+rVV10 in our DFT code relaxed, mostly from a learned potential's proposal. Each element's binding energies are tied to one measured line, so the functionals' agreement on their size shows little, and it's their changes between members that test them. The runs have a frozen core, and on our test molecules r²SCAN's 2p shifts of Al, Si, P and S were on average 6 to 7% larger than all-electron PySCF's, by up to 0.6 eV, and some metals' were off by as large a share or more. A small shift whose initial- and final-state parts nearly cancel can be off by a larger one. A member with unlike atoms of an element gives the sort that its note names. Unless the quantity names an element, that atom can be of another element from one member to the next, as the one that binds comes first. Outside metals each face has its own zero, its vacuum level, so a change of binding energy between faces includes that of their potentials, and spectra wouldn't show it as it stands. Members can differ in their site and coverage, and their own records have the known errors."], "members": [{"member": "amorphous Al₂O₃ with 7.2 OH per nm²", "note": "1s of C in C3H9Si, bonded to 3 H and Si; counted from free SiMe3Cl's C bonded to 3 H and Si; its sort is unchecked against measurements", "r²SCAN": -0.99, "HSE06": -0.98, "PBEsol": -1.02}, {"member": "amorphous InGaZnO₄ with 6.9 OH per nm²", "note": "1s of C in C3H9Si, bonded to 3 H and Si; counted from free SiMe3Cl's C bonded to 3 H and Si; its sort is unchecked against measurements", "r²SCAN": -0.75, "HSE06": -0.7, "PBEsol": -0.8}, {"member": "amorphous Ta₂O₅ with 4.7 OH per nm²", "note": "1s of C in C3H9Si, bonded to 3 H and Si; counted from free SiMe3Cl's C bonded to 3 H and Si; its sort is unchecked against measurements", "r²SCAN": -1.95, "HSE06": -1.93, "PBEsol": -1.96}], "agreement": {"margin": 0.1, "all methods": {"on_each_member's_sign": {"agree": 3, "disagree": 0}, "on_each_pair's_order": {"agree": 3, "disagree": 0}}, "HSE06 against r²SCAN": {"on_each_member's_sign": {"agree": 3, "disagree": 0}, "on_each_pair's_order": {"agree": 3, "disagree": 0}, "mean_difference": 0.0267, "mean_absolute_difference_as_percent_of_the_mean_size": 2.2, "mean_absolute_difference_in_changes_between_members_as_percent_of_their_mean_size": 3.3}, "PBEsol against r²SCAN": {"on_each_member's_sign": {"agree": 3, "disagree": 0}, "on_each_pair's_order": {"agree": 3, "disagree": 0}, "mean_difference": -0.03, "mean_absolute_difference_as_percent_of_the_mean_size": 2.4, "mean_absolute_difference_in_changes_between_members_as_percent_of_their_mean_size": 3.3}}}, {"quantity": "shift from the substrate's own line, of a surface atom that the species has changed, in eV", "methods_and_checks": ["Plane-wave PAW DFT in VASP 6.6.1, as the difference of total energies with and without a core hole, corrected on a surface for the hole's periodic images. Each functional takes the same structure, which r²SCAN+rVV10 in our DFT code relaxed, mostly from a learned potential's proposal. Each element's binding energies are tied to one measured line, so the functionals' agreement on their size shows little, and it's their changes between members that test them. The runs have a frozen core, and on our test molecules r²SCAN's 2p shifts of Al, Si, P and S were on average 6 to 7% larger than all-electron PySCF's, by up to 0.6 eV, and some metals' were off by as large a share or more. A small shift whose initial- and final-state parts nearly cancel can be off by a larger one. A member with unlike atoms of an element gives the sort that its note names. Unless the quantity names an element, that atom can be of another element from one member to the next, as the one that binds comes first. Outside metals each face has its own zero, its vacuum level, so a change of binding energy between faces includes that of their potentials, and spectra wouldn't show it as it stands. Members can differ in their site and coverage, and their own records have the known errors."], "members": [{"member": "amorphous Al₂O₃ with 7.2 OH per nm²", "note": "1s of surface O bonded to Al, and to Si of the species; its sort is unchecked against measurements", "r²SCAN": 0.02, "HSE06": -0.01, "PBEsol": 0.04}, {"member": "amorphous InGaZnO₄ with 6.9 OH per nm²", "note": "3d5/2 of surface In bonded to 4 O, and to Cl of the species; its sort is unchecked against measurements", "r²SCAN": 0.73, "HSE06": 0.75, "PBEsol": 0.72}, {"member": "amorphous Ta₂O₅ with 4.7 OH per nm²", "note": "1s of surface O bonded to 2 Ta, and to Si of the species; its sort is unchecked against measurements", "r²SCAN": 0.47, "HSE06": 0.43, "PBEsol": 0.41}], "agreement": {"margin": 0.1, "all methods": {"on_each_member's_sign": {"agree": 2, "disagree": 0, "too_close_to_tell": 1}, "on_each_pair's_order": {"agree": 3, "disagree": 0}}, "HSE06 against r²SCAN": {"on_each_member's_sign": {"agree": 2, "disagree": 0, "too_close_to_tell": 1}, "on_each_pair's_order": {"agree": 3, "disagree": 0}, "mean_difference": -0.0167, "mean_absolute_difference_as_percent_of_the_mean_size": 7.4, "mean_absolute_difference_in_changes_between_members_as_percent_of_their_mean_size": 8.5}, "PBEsol against r²SCAN": {"on_each_member's_sign": {"agree": 2, "disagree": 0, "too_close_to_tell": 1}, "on_each_pair's_order": {"agree": 3, "disagree": 0}, "mean_difference": -0.0167, "mean_absolute_difference_as_percent_of_the_mean_size": 7.4, "mean_absolute_difference_in_changes_between_members_as_percent_of_their_mean_size": 11.3}}}]}